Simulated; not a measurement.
{"formula": "La7Fe2Bi3", "space_group": "Cmmm", "property": "magnetic ground state among collinear orders", "method": {"name": "r²SCAN+rVV10", "program": "dft", "known_error": "On metals with no moment on V to Ni or in an f shell in our tests, it told rightly whether a magnet has a net moment or is an antiferromagnet in 4 of 7, gave moments to 7 of 18 that have no magnetic order, and made weak magnets' moments several times too large. Its competing phases and elements may have used any of our builds. Put on one zero, their energies agreed within 0.13 meV per atom in nine of ten, but about one magnetic run in fifty ended in another state."}, "notes": ["The moments are spins alone, and a site's is that within a sphere whose radius is about 0.4 of its atom's shortest bond.", "A label such as La2 counts that element's sites, in the structure's order.", "The values with spin–orbit coupling rest on a further run, with no atom moved and the spins started along c. All the others leave it out.", "r²SCAN puts the magnetic metals Cr, Fe and Co too low in energy beside many of their compounds, so one that has been made can seem unstable, most of all where that element is among its competing phases."], "caution": "Some of these results are doubtful; see the notes after them.", "values": {"magnetic_order": "antiferromagnetic", "kind_of_order_is_decided_in_this_method": false, "net_moment_μB_per_formula_unit": 0.0, "site_moments_μB": {"La2": [0.16, -0.16], "Fe": [0.04, -0.04]}, "with_spin_orbit": {"sizes_of_spin_moments_μB": {"La": {"from": 0.0, "to": 0.16}}}, "without_it_on_the_same_k_points": {"sizes_of_spin_moments_μB": {"La": {"from": 0.0, "to": 0.16}}}, "list_of_orders": [{"order": "the ground state's order (spins opposed in all of the La2–La2 pairs at 4.95 Å and all at 11.13 Å)", "energy_meV_per_magnetic_atom": -1.3}, {"order": "spins opposed in all of the La2–La2 pairs at 4.95 Å and none at 11.13 Å", "energy_meV_per_magnetic_atom": -0.9}, {"order": "parallel spins", "energy_meV_per_magnetic_atom": 0}, {"order": "spins opposed in none of the La2–La2 pairs at 4.95 Å and all at 11.13 Å", "energy_meV_per_magnetic_atom": 0.2}]}, "structure": {"cell": {"a": 5.223, "b": 27.211, "c": 4.949}, "sites": [["La", "2a", 0, 0, 0], ["La", "4i", 0, 0.2046, 0], ["La", "4i", 0, 0.4025, 0], ["La", "4j", 0, 0.0991, 0.5], ["Fe", "4i", 0, 0.0923, 0], ["Bi", "2c", 0.5, 0, 0.5], ["Bi", "4j", 0, 0.3103, 0.5]], "relaxed_in": "r²SCAN+rVV10", "starting_structure": "a calculated one from the Alexandria database"}, "ground_state": {"method": "r²SCAN+rVV10", "program": "dft", "energy_above_hull_meV_per_atom": 157}, "notes_on_the_results": {"notes": ["By their coarse meshes of k-points, the list's energies can be several meV off.", "The magnetic order is undecided, since the lowest states are too close to rank with confidence. One of them has a net moment of 0.9 μB per formula unit, and the values are for another. Spins are parallel out to 3.60 Å, and opposed in all of the La2–La2 pairs at 4.95 Å and in none at 5.22 Å. DFT often gives a metal weak moments that the real one lacks, so this one's may not be real.", "This is the lowest state found from 18 collinear starts. The list's distances and energies, per magnetic atom, are from rougher runs with fewer k-points, on the structure relaxed from parallel spins. With the full k-points, and relaxed only where that promised a gain, this state lies 2.3 meV per magnetic atom below parallel spins. Relaxing this order promised next to no gain, so its structure is the one to which the parallel start relaxed. The list leaves out the state without moments, which lies at +22. The atoms that count as magnetic here are 2/7 of the La."]}}